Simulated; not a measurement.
{"formula": "Mn2Ni9Sn", "space_group": "P4/mmm", "property": "Mössbauer parameters", "of": {"nucleus": "119Sn"}, "method": {"name": "r²SCAN", "program": "dft", "known_error": "In our tests its isomer shifts missed 27 measured ones by 0.12 mm/s on average, and its splittings were typically a quarter off, and too large for tin(II)."}, "notes": ["The parameters are for atoms at rest. Velocities are for the γ ray of 23.87 keV. The splitting has the sign of eQVzz, for the excited level's tabulated quadrupole moment Q of −132 mb (Stone, IAEA, INDC(NDS)-0833, 2021).", "The hyperfine field rests on the calculated magnetic order, leaves out its orbital and dipolar parts, and isn't given as a value. At Sb in Pd₂MnSb it was 15% too large (Phys. Rev. C 13, OSTI 7362589).", "The isomer shift is against CaSnO₃ or SnO₂, from the density at the nucleus by a straight line that is fitted to the measured shifts of 27 sites. How well it ranks similar crystals hasn't been tested.", "Spin–orbit coupling is left out, which can move the gradients at and beside Sn. In our tests it moved some heavy elements' by next to nothing, and Bi's in Bi₂Se₃ by over half.", "The gradients are those of the magnetic state, whose order, uneven filling of the orbitals or slight distortion can give a site a gradient or an asymmetry that the structure's symmetry forbids.", "The remaining notes are on the crystal's structure and ground state.", "r²SCAN can give a metal moments that are too large, or that the real one lacks, and can choose the wrong order."], "values": {"sites": {"Sn": {"isomer_shift_mm_per_s": 1.37, "quadrupole_splitting_mm_per_s": -0.13, "Vzz_1e21_V_per_m2": 1.54, "asymmetry": 0, "Vzz_axis": "along c", "contact_hyperfine_field_T": null}}}, "structure": {"cell": {"a": 3.609, "c": 10.738}, "sites": [["Mn", "2g", 0, 0, 0.3387], ["Ni", "1c", 0.5, 0.5, 0], ["Ni", "2e", 0, 0.5, 0.5], ["Ni", "2h", 0.5, 0.5, 0.3367], ["Ni", "4i", 0, 0.5, 0.1767], ["Sn", "1a", 0, 0, 0]], "relaxed_in": "r²SCAN", "starting_structure": "a calculated one from the Alexandria database"}, "ground_state": {"method": "r²SCAN", "program": "dft", "energy_above_hull_meV_per_atom": 15, "magnetic_order": "ferromagnetic"}, "notes_on_the_results": {"notes": ["At Sn, a coarser mesh of k-points changes the quadrupole splitting by 0.01 mm/s.", "At Sn the calculation gives a contact hyperfine field of −11.8 T, counted as positive along the crystal's net spin moment.", "By Löwdin's projections, Sn's valence shell holds 1.46 s and 3.16 p electrons, of which the p orbital along the axis of Vzz holds 1.08 electrons, and the two across it 1.04 each on average. These counts move charge from anions to cations, so they compare only between sites with like neighbours, and to about 0.03 electron. In our tests an imbalance of under 0.2 electron followed the gradient poorly. In a few test crystals an s electron was worth about +3.6 mm/s of shift, and a p electron −0.4."]}, "run_times": {"this_property": ["r²SCAN single point with electric field gradients, 2 runs (12 atoms, spin-polarised): 23 s (588 k-points) and 80 s (1,296 k-points) on 16 vCPUs.", "r²SCAN single point (12 atoms, 588 k-points, spin-polarised): 74 s on 16 vCPUs (Intel Xeon).", "Together these used 47 vCPU-minutes."]}}